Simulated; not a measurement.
{"formula": "EuCu(CO3)2", "space_group": "C2/c", "property": "band gap", "method": {"name": "HSE06, without phonons or spin–orbit coupling", "program": "The DFT code, with its own PAW data", "known_error": "In our tests on 44 magnetic insulators of 3d metals, HSE06 missed the measured gap, mostly an edge of absorption, by 0.7 eV on average, and was usually too wide."}, "notes": ["HSE06 with spin–orbit coupling isn't set up here for magnets.", "Spin–orbit coupling, which is left out, splits a partly filled f shell, and may change this gap markedly.", "The remaining notes are on the crystal's structure and ground state.", "r²SCAN can make the volume of a compound of divalent Eu 5% too small. It also binds trivalent Eu too weakly, by about 0.6 eV for each Eu atom beyond its usual error, in our test against measurement.", "r²SCAN can give a metal moments that are too large, or that the real one lacks, and can choose the wrong order."], "caution": "The crystal's structure or ground state is in some doubt; see the notes after the results.", "values": {"band_gap_eV": 0.22, "gap_type": null, "least_direct_gap_eV": null, "band_gap_with_spin_orbit_eV": null}, "structure": {"cell": {"a": 10.096, "b": 7.706, "c": 6.957, "beta": 123.67}, "sites": [["Eu", "4e", 0, 0.1907, 0.25], ["Cu", "4e", 0, 0.7046, 0.25], ["C", "8f", 0.2379, 0.4413, 0.134], ["O", "8f", 0.1189, 0.0796, 0.6898], ["O", "8f", 0.1359, 0.3159, 0.0721], ["O", "8f", 0.2003, 0.419, 0.5183]], "relaxed_in": "r²SCAN", "starting_structure": "a guess, made by putting other elements into another crystal's structure, and relaxing or resizing it with learned potentials"}, "ground_state": {"method": "r²SCAN", "program": "dft", "energy_above_hull_meV_per_atom": 0, "band_gap_eV": 0.0, "magnetic_order": "ferrimagnetic"}, "notes_on_the_results": {"notes": ["By itself the majority spin has a gap of 0.22 eV, and the minority spin one of 5.45.", "The band edges were sought over the whole zone, but the least direct gap wasn't.", "HSE06's state is the lowest that the DFT code found in a search among other orbitals, spin states and valences, in the ground state's cell and magnetic order.", "It lies 1.5 meV per atom below the state that HSE06 reaches without a search, which has no gap.", "So the result hangs on a very small difference in energy.", "The search can miss a lower state, and doesn't try orders of the charges or orbitals that need a larger cell.", "The gap is from a k-mesh of 75 points, and changes by under 1% on one of 196.", "The remaining notes are on the crystal's structure and ground state.", "Its Eu has a moment of about 6 μB, which marks it as trivalent, or nearly so. The real trivalent ion has no moment in its ground state, since its orbital moment, which is left out here, cancels its spin. r²SCAN also puts its one empty majority-spin 4f level at or just above the Fermi level, which closes any real gap or makes it far too narrow.", "r²SCAN puts europium's filled 4f states too high, which often closes a gap, and then makes its magnetic order unreliable. In that functional the crystal's electrons nearly fill whole bands, so the real one may well be a semiconductor."]}, "run_times": {"this_property": ["HSE06 single point (20 atoms, 75 k-points, spin-polarised): 2.5 min on 16 vCPUs (Intel Xeon).", "HSE06 search for a lower state of the electrons (20 atoms, 75 k-points, spin-polarised): 42 min on 16 vCPUs (Intel Xeon).", "HSE06 single point with a search for the band edges (20 atoms, 75 k-points, spin-polarised): 88 s on 16 vCPUs (Intel Xeon).", "HSE06 single point with a search for the band edges, on a denser k-mesh (20 atoms, 196 k-points, spin-polarised): 3.9 min on 16 vCPUs (Intel Xeon).", "Together these used 13 vCPU-hours."]}}